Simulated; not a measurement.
{"material": "amorphous Sb₅₂Se₂₁Te₁₄S₁₃", "family": "selector and phase-change alloys", "design": {"base": "Sb", "second": "Te", "second_percent": 14, "third": "Se", "third_percent": 21, "fourth": "S", "fourth_percent": 13}, "nominal_atomic_percent": {"S": 13.0, "Sb": 52.0, "Se": 21.0, "Te": 14.0}, "method": "A learned potential (a NEP) cooled 6 melts of about 100 atoms (starting temperature 1200 K) at 0.7 K/ps, under 0.3 GPa, and another, PET-MAD, annealed them. r²SCAN+rVV10 then relaxed each glass's atoms and volume at 0 K. The melts were cooled under a load, which was chosen to bring six trial glasses near their measured densities. So fast a quench leaves more disorder than a real glass has, and the composition may really crystallise or unmix. The cells were relaxed in r²SCAN+rVV10 at one k-point, without spin, first by VASP and then more tightly by our DFT code, which moved a cell's atoms by up to 0.13 Å. The density, the neighbours, the spectrum and HSE06's levels are our DFT code's, of the cells as it left them. The moduli, the formation energy and any dielectric constant are VASP's, of the cells as VASP had left them. A cell counts as relaxed if no force is over 0.15 eV/Å. A learned potential proposes how the ions follow a strain or a field, and directions in which it slides are pinned. That can leave one cell's modulus a fifth too high. The moduli are Voigt's averages, an upper bound. Neighbours are counted within 0.4 Å of the sum of their covalent radii but not across four-membered rings, and their means are over the atoms. The mean bond length averages each kind of bond's median. The formation energy is from the elements' crystals and molecules, whose runs had their own cutoff and k-meshes, with no correction. The electrons' responses are plain r²SCAN's. The spectrum is our DFT code's, of independent electrons on a 2×2×2 mesh, with the empty bands raised by HSE06's shift. Tauc's line is fitted where α is 100,000 to 400,000 per cm. The index is at 1550 nm, from that spectrum alone. The index leaves out the defects' absorption, below the Tauc gap or under 0.25 eV in r²SCAN. From that cut up to the foot of the range of Tauc's fit, or to 0.2 eV above the cut if that is higher, ε₂ is capped by a curve of Tauc's form, (1 − cut/E)², which is scaled to meet the spectrum there, so that ε₂ falls to zero with no step. That shape is a choice. The index's standard error holds the cut and the cap still. A nearly gapless cell's index can be a fifth from the others'. In plain r²SCAN the mean gap of the cells is 0.66 eV at Γ, but 0.47 eV on the spectrum's mesh, so a gap at Γ can overstate a cell's band gap.", "check_against_measurements": {"summary": "Against measurements on chalcogenide films and glasses, this method's mean error, and its root-mean-square error in a change, were: density 3% low and 4% (32 cases, and 1 with no value); Young's modulus 14% low and 20% (32 cases); index 7% high and 11% (18 cases); dielectric constant κ 4% high and 24% (8 cases, and 2 with no value); Tauc gap 22% low and 29% (27 cases). Over amorphous materials of all sorts, they were 1% high and 2% for 50 bond lengths, and 1% high and 13% for 53 coordination numbers. Between like materials the Tauc gap did no better than predicting no change. There were too few cases to judge dielectric constant κ. No formation energy or thermal conductivity was compared. The check didn't have the cap on the spectrum, or our DFT code's relaxation, spectra and levels, so the errors with those are untested.", "properties": {"density": {"bar": "met", "least_change_taken_as_resolved": "10%"}, "Young's modulus": {"bar": "missed, with an error in a change of 20%, against a bar of 13% and 44% for predicting no change", "least_change_taken_as_resolved": "22%"}, "refractive index": {"bar": "missed, with an error in a change of 11%, against a bar of 3.5% and 22% for predicting no change", "least_change_taken_as_resolved": "13%"}, "mean bond length": {"bar": "missed, with an error in a change of 2.7% among films, against a bar of 2% and 22% for predicting no change", "least_change_taken_as_resolved": "4%"}, "mean coordination number": {"bar": "missed, with an error in a change of 13% (15% among films), against a bar of 10% and 69% for predicting no change", "least_change_taken_as_resolved": "17%"}}, "failed": {"Tauc gap, between like materials": "an error in a change of 29%, against a bar of 9% and 24% for predicting no change"}}, "caution": "Some of these results are doubtful; see the notes after them.", "density_g_per_cm3": {"mean": 5.389, "standard_error": 0.042, "cells": 5}, "youngs_modulus_gpa": null, "refractive_index": {"mean": 4.131, "standard_error": 0.121, "cells": 5}, "tauc_gap_ev": {"mean": 0.794, "standard_error": 0.064, "cells": 5}, "mean_coordination": {"mean": 2.652, "standard_error": 0.016, "cells": 5}, "mean_bond_length_angstrom": {"mean": 2.729, "standard_error": 0.006, "cells": 5}, "formation_energy_ev_per_atom": {"mean": -0.073, "standard_error": 0.003, "cells": 5}, "reuss_lower_bound_on_youngs_modulus_gpa": null, "neighbours": {"S": {"Sb": {"number": 2.031, "median_distance_angstrom": 2.486}}, "Sb": {"S": {"number": 0.508, "median_distance_angstrom": 2.486}, "Sb": {"number": 1.223, "median_distance_angstrom": 2.912}, "Se": {"number": 0.858, "median_distance_angstrom": 2.643}, "Te": {"number": 0.569, "median_distance_angstrom": 2.88}}, "Se": {"Sb": {"number": 2.124, "median_distance_angstrom": 2.643}}, "Te": {"Sb": {"number": 2.114, "median_distance_angstrom": 2.88}}}, "spectrum": {"note": "Near and below the gap it includes the defect states that so fast a quench leaves. There one cell's transition can dominate, and so coarse a mesh can exaggerate it. Points that those lowest transitions dominate are left out.", "photon_energy_ev": [0.8, 1.3, 1.8, 2.3, 2.8, 3.3, 3.8], "epsilon_2": [2.202, 6.185, 11.566, 15.298, 17.002, 16.972, 14.873]}, "each_cells_hse06_gap_between_levels_at_gamma_ev": [0.926, 0.442, 1.046, 0.936, 1.106], "hse06_shift_of_the_spectrum_ev": 0.278, "each_cells_refractive_index": [4.266, 4.487, 4.02, 4.077, 3.771], "notes_on_the_results": {"why_null": "Values of youngs_modulus_gpa and reuss_lower_bound_on_youngs_modulus_gpa that aren't known to be sound are left out.", "remarks": ["1 of the 6 melts ended with crystallites or stacked layers, and is left out.", "Cell 2 gave no response to a field. The electrons didn't reach self-consistency.", "Cell 3 gave no response to a field. The electrons didn't reach self-consistency.", "Cell 4 gave no response to a field. As VASP had left it, its Born charges missed their sum rule by over 0.1 e an atom, as a stalled run's can, and it is left out.", "HSE06's highest filled and lowest empty levels at Γ may be a defect's.", "HSE06's shift is how much further apart it puts the six levels on each side of the gap, on average, than r²SCAN does.", "Tauc's line is fitted to the cells' mean r²SCAN spectrum of independent electrons, raised by HSE06's shift, where α is 100,000 to 400,000 cm⁻¹.", "The cells that have a spectrum have a mean density of 5.389 g/cm³.", "These cells' mean spectrum absorbs at the index's wavelength (α is about 20,000 cm⁻¹, before any cap), so that figure is the real part.", "The index depends on the place and the shape of its cut. With a linear ramp from 0.2 eV below the cut to 0.2 eV above it, in place of the cap, it would be 4.218."]}, "run_times": ["melt and quench on a learned NEP in LAMMPS, and an anneal on PET-MAD-S 1.6, 6 runs (100 atoms): 1,055 to 1,164 s each on 4 vCPUs (AMD EPYC).", "r²SCAN+rVV10 relaxation in our DFT code, 5 runs (100 atoms): 125 to 154 s each on 8 vCPUs (AMD EPYC).", "r²SCAN optical spectrum and HSE06 levels in our DFT code, 5 runs (100 atoms): 119 to 294 s each on 16 vCPUs (AMD EPYC, Intel Xeon)."]}